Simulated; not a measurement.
{"formula": "TiSi2", "space_group": "Fddd", "property": "barrier to an atom's migration", "of": {"atom": "Si", "mechanism": "vacancy", "path": "the easiest that leads in all three directions"}, "method": {"name": "r²SCAN in a supercell, on paths from nudged elastic bands in the learned potential PET-MAD", "program": "The DFT code, with UPET 0.3.1 and ASE 3.30 for the paths", "known_error": "For vacancies in eight pure metals in our tests, plain r²SCAN missed measured barriers by 0.12 eV on average."}, "notes": ["The barrier is the least energy, above the lowest form of one isolated vacancy, at which the hops that were found join into one network in three directions. The energy to make the vacancy, its binding to other defects, and zero-point motion are left out.", "The supercell has 48 atoms and repeats every 9.5 Å, with the crystal's lattice held. The vacancy is neutral, since the crystal is a metal.", "The potential's own values and the size corrections come from structures that the learned potential PET-MAD relaxed and DFT didn't. The potential was trained on r²SCAN.", "Each energy has its own size correction, for the strain between the defect and its periodic copies, which the potential finds in a cell of 288 atoms.", "Fixed settings of the search for hops, unless a run says otherwise: BFGS relaxes the defect's forms to 0.015 eV/Å or for 150 steps, whichever comes first. A band starts with 5 to 9 images between its ends, and has springs of 1 eV/Å² and the improved tangent. FIRE moves it to 0.3 eV/Å or for 25 steps, and then, with its top image climbing and looser limits for the others, to 0.04 eV/Å or for 80 steps. A band that passes a resting place is split there. A top image that hasn't settled is then moved on its own, by BFGS. A hop is given up if its ends relax to other places, if over 0.12 eV/Å is left on its top image, or if an atom jumps over 2.2 Å between images. In a larger cell BFGS relaxes each form and saddle to 0.01 eV/Å or for 110 steps, with a saddle kept from moving along its band. Any band still running 120 minutes into the search is stopped, and so is any relaxation at 180 minutes.", "Fixed settings of DFT's correction of a hop: it takes up to 10 quasi-Newton steps, which start from the potential's force constants and move no atom over 0.2 Å. They end once the next is predicted to change the energy by under 0.02 eV, or 0.06 after the last that is allowed, and that change is added. A saddle whose first forces reach 0.15 eV/Å (rms) is also tested by a step off it.", "The remaining notes are on the crystal's structure and ground state.", "A real form can lie above another if it is made at high pressure or temperature. DFT can also misrank two forms, as r²SCAN puts rutile above anatase, and hcp Co above bcc."], "caution": "Some of these results are doubtful; see the notes after them.", "values": {"barrier_in_all_three_directions_eV": 0.74, "hops_calculated_in_DFT": [{"between": "two Si sites", "length_Å": 2.52, "saddle_above_the_lowest_form_eV": 0.74}], "neighbours_of_the_moving_atom": {"at_the_limiting_saddle": "2 Ti at 2.45 Å and 4 Si at 2.63 to 2.68 Å", "nearest_other_atom_there": "Ti at 3.24 Å", "nearest_Ti_there_had_they_not_moved": "2.33 Å", "nearest_Ti_when_it_is_on_its_lattice_site": "5 at 2.54 to 2.78 Å"}, "size_correction_in_the_barrier_eV": 0.02, "by_the_learned_potential_alone": {"barrier_in_all_three_directions_eV": 0.64, "energies_along_the_limiting_hop_without_size_correction_eV": [0.01, 0.29, 0.57, 0.61, 0.53, 0.23, 0.0], "limiting_hop_bows_by_Å": 0.1}}, "structure": {"origin_choice": 2, "cell": {"a": 4.779, "b": 8.24, "c": 8.514}, "sites": [["Ti", "8a", 0.125, 0.125, 0.125], ["Si", "16f", 0.125, 0.4624, 0.125]], "relaxed_in": "r²SCAN", "starting_structure": "a measured one from the Crystallography Open Database"}, "ground_state": {"method": "r²SCAN", "program": "dft", "energy_above_hull_meV_per_atom": 23, "magnetic_order": "none"}, "notes_on_the_results": {"notes": ["The path also needs 1 other kind of hop, with a lower saddle, which this calculation left to the potential. Only hops between Si's own sites were tried, though in an alloy a path through another element's may be lower.", "On the potential's vacancy and saddle, r²SCAN found forces of 0.13 eV/Å (rms). Relaxing them in r²SCAN moved atoms by up to 0.13 Å. That took 1 step for the vacancy and 1 step for the saddle.", "The easiest path, which crosses the crystal along a, takes 0.40 eV, by a calculation that rests partly on structures which only the potential relaxed.", "In the supercell the potential has 0.25 eV for the saddle that limits its own easiest path, and on the same structures, with no atom moved, a second potential, PET-OMat, has 0.45 eV.", "The search follows a limited number of forms and hops, and can miss a lower path. Of 4 candidate hops, 3 were followed to a saddle.", "The remaining notes are on the crystal's structure and ground state.", "The crystal lies 23 meV per atom above another structure of this formula, one from the Materials Project in space group Cmcm."]}, "run_times": {"this_property": ["The learned potential PET-MAD, relaxations and nudged elastic bands for a vacancy's hops (47 atoms, at least 3 paths, minima and saddles relaxed again with 287 atoms): 81 s on 16 vCPUs (Intel Xeon).", "The learned potential PET-MAD, finite-difference Hessian to precondition DFT's steps, 2 runs (47 atoms): 25 to 33 s each on 4 vCPUs.", "r²SCAN single point, 4 runs (47 atoms, 105 k-points): 83 s to 2.2 min each on 16 vCPUs, summing to 7.5 min.", "Together these used 2.4 vCPU-hours."]}}